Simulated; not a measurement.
{"formula": "LaCoN3", "space_group": "Cmmm", "property": "electric field gradients and quadrupole couplings", "method": {"name": "r²SCAN", "program": "dft", "known_error": "In our tests on 74 crystals, none a known magnet or with a U, 83 quadrupole couplings lay typically 10% from the measured ones, but small ones can be far off, and in four salts with nearly degenerate d orbitals Fe's Mössbauer splittings were mostly 1.6 to 3 times too large."}, "notes": ["The gradients are for atoms at rest. Vzz is the tensor's principal value of largest size. A coupling is the size of eQVzz/h, for the isotope's tabulated quadrupole moment Q (Stone, IAEA, INDC(NDS)-0833, 2021). A site's number counts its element's sites in the structure's order.", "The gradients are those of the magnetic state, whose order, uneven filling of the orbitals or slight distortion can give a site a gradient or an asymmetry that the structure's symmetry forbids. Where it makes a site's atoms differ, the largest is given. An NQR line leaves out the hyperfine field of that order, which would split it.", "The remaining notes are on the crystal's structure and ground state.", "r²SCAN can give a metal moments that are too large, or that the real one lacks, and can choose the wrong order.", "r²SCAN puts the magnetic metals Cr, Fe and Co too low in energy beside many of their compounds, so this crystal's energy above the hull may be too high."], "caution": "Some of these results are doubtful; see the notes after them.", "structure": {"cell": {"a": 5.486, "b": 13.352, "c": 3.526}, "sites": [["La", "4i", 0, 0.1582, 0], ["Co", "4j", 0, 0.3525, 0.5], ["N", "4f", 0.25, 0.25, 0.5], ["N", "8q", 0.2241, 0.4543, 0.5]], "relaxed_in": "r²SCAN", "starting_structure": "a calculated one from the Alexandria database"}, "values": {"sites": {"La": {"Vzz_1e21_V_per_m2": 11.0, "asymmetry": 0.59, "isotope": "139La", "quadrupole_coupling_size_MHz": 54.6, "highest_NQR_line_MHz": 11.3}, "Co": {"Vzz_1e21_V_per_m2": -3.57, "asymmetry": 0.44, "Vzz_axis": "along c", "isotope": "59Co", "quadrupole_coupling_size_MHz": 36.2, "highest_NQR_line_MHz": 7.62}, "N1": {"Vzz_1e21_V_per_m2": 3.74, "asymmetry": 0.71, "isotope": "14N", "quadrupole_coupling_size_MHz": 1.85, "highest_NQR_line_MHz": 1.71}, "N2": {"Vzz_1e21_V_per_m2": -2.86, "asymmetry": 0.62, "isotope": "14N", "quadrupole_coupling_size_MHz": 1.42, "highest_NQR_line_MHz": 1.28}}}, "ground_state": {"method": "r²SCAN", "program": "dft", "energy_above_hull_meV_per_atom": 63, "magnetic_order": "antiferromagnetic"}, "notes_on_the_results": {"notes": ["By Löwdin's projections, Co's d orbitals hold 7.64 electrons, and dxy + dx²−y² − (dxz + dyz)/2 − dz² is −0.67, with z along the axis of Vzz. These counts move charge from anions to cations, so they compare only between sites with like neighbours, and to about 0.03 electron. A positive imbalance makes Vzz more positive, but uneven p orbitals, which aren't counted, often outweigh it.", "At La, N1 and N2, a coarser mesh of k-points may change the gradient by up to a quarter, or by 0.04 × 10²¹ V/m² where it is small.", "The remaining notes are on the crystal's structure and ground state.", "Another structure of this formula, one from the Materials Project in space group C2/m, lies 27 meV per atom below the crystal.", "The ground state's bands, in r²SCAN, touch or overlap only slightly, and that functional can close a real gap."]}, "run_times": {"this_property": ["r²SCAN single point with electric field gradients, 2 runs (20 atoms, spin-polarised): 71 s (360 k-points) and 91 s (768 k-points) on 16 vCPUs (Intel Xeon).", "r²SCAN single point (20 atoms, 360 k-points, spin-polarised): 80 s on 16 vCPUs (Intel Xeon).", "Together these used 65 vCPU-minutes."]}}